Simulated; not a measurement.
{"property": "core-level binding energies and their shifts (XPS)", "surface": "Si₀.₅Ge₀.₅(100)-(2×1), with one H on each dimer atom", "species": "C4F6 (hexafluorobutadiene), after a reaction on the surface. 1 of its C is bonded to 1 Ge of the surface; 1 of its C is bonded to 1 Si of the surface. It has gone into one of the slab's bonds. Within the slab 1 Ge–Si bond opened.", "structure_from": "r²SCAN+rVV10 in our DFT code relaxed it, after a search with a learned potential. That search was for the whole adsorbate and met this product on the way, so other products may lie lower, and the barrier to it wasn't calculated. In that functional it lies at -1.05 eV from the clean slab and the free adsorbate.", "series": ["Core levels of the products of the adsorption of the fluorocarbons on Si₀.₅Ge₀.₅(100)-(2×1), with one H on each dimer atom, changing the carbon frame", "Core levels of the products of the adsorption of C4F6 on H-ended (100) faces, changing the semiconductor", "Core levels of the products of the adsorption of C4F6 on Si₀.₅Ge₀.₅(100), changing how the surface is ended"], "slab": "The slab was cut from the bulk crystal, with 7 atomic layers and an H-capped back. The lowest 2 layers and their H are held. Here its cell has 28 Si, 28 Ge, 24 H, 6 F and 4 C in all, on 1.22 nm², which makes 0.82 of the added species per nm². The alloy is one random arrangement, with each layer half Ge and every dimer Si–Ge, whereas Ge gathers at a real face.", "definition": "A binding energy is the energy that takes one electron out of that atom's core shell, with the other electrons relaxed and the nuclei held, as in the main line of an X-ray photoelectron spectrum (XPS). It counts from the clean face's vacuum level, with the substrate's own lines held where they are on the clean face, as spectra are aligned in practice. A measured spectrum counts from the sample's Fermi level, and so lies several eV lower, so it's the distances between the lines here, the substrate's included, that compare with one. A shift is this line less the other, so that a positive one is a higher binding energy. Its initial-state part is the change in the depth of the shell's Kohn–Sham level without a hole, and its final-state part is the rest, which is negative where the hole is better screened. Satellites, multiplets and vibrations are left out.", "method": "Plane-wave PAW DFT in VASP 6.6.1, in r²SCAN, HSE06 and PBEsol, all on that one structure, with a cutoff of 450 eV, real-space projectors, Gaussian smearing of 0.05 eV, a shifted 2×2 mesh, and the Coulomb kernel cut off across the vacuum. The PAW files are Si_GW, Ge_d, H, F and C. Each energy is the difference of two self-consistent total energies, with and without the hole (ΔSCF). The hole is spherical and has no spin, and the rest of the core is frozen. The runs have no spin. The electron leaves the slab. Our own classical correction turns the thin slab, with a hole in every cell, into a thick solid with one hole. It treats the hole as a charge in a layered dielectric (after Komsa and Pasquarello, Phys. Rev. Lett. 110, 095505, 2013), whose permittivity is the slab's own answer to a field in r²SCAN. With a hole the bands' fillings are held, with few or no empty bands, so VASP's warnings of too few bands and of their order are expected. The energy is minimised until a step gains under 3 meV, or for at most 16 steps (twice, if those still gain over 30), in PBEsol from the ground state's orbitals, and then in each other functional from the last one's. That aims at the state which grows out of the ground state, though where the hole pulls an empty level down, electrons can drift into it. Ge's 3d shell is in the valence, so a hole in its 3p shell stands in for one in 3d. HSE06 took one point of that mesh, plus r²SCAN's change from there to the whole mesh. Charges are Bader's, from critic2, and count the hole's own. They're only a rough guide to a shift, since a hole makes its atom's basin swell, and the border between two atoms of one element moves easily. So a species' gain of Bader electrons overstates what the hole draws from the slab, most of all where its atom is bonded to the surface. A bond here is a distance within about 0.4 Å of the sum of two covalent radii.", "scale": "The calculation gives only differences, so each functional is made to match one measured line of each element, which no shift depends on: C 1s at 290.84 eV in CH4 gas (as given by Wang and Chong, 2025); F 1s at 694.31 eV in HF gas (as given by Beach, 1985); Si 2p3/2 at 107.1 eV in SiH4 gas (our estimate from the 107.3 eV that Ozaki et al., 2016 give for Si 2p, which we take for the doublet's centre); Ge 3d5/2 at 36.85 eV in GeH4 gas (our estimate from the unresolved doublet's 36.9 eV in Perry and Jolly, 1973, on a later calibration).", "known_errors": "Our lab check was on bare and ended faces of Si, Ge, diamond and SiC, small organic molecules on Si and Ge, and bare III–V faces. r²SCAN missed 31 measured shifts between two lines of one element in one sample by 0.12 eV on average, or 25% of their mean size (HSE06 by 0.12 eV and PBEsol by 0.14 eV), and by 0.6 at most, and had the right sign in 24 of the 25 of 0.2 eV or more. It missed 6 distances between lines of unlike elements by 0.17 eV on average, or 0.06% (HSE06 by 0.16 eV and PBEsol by 0.24 eV), and by 0.3 at most. In a change of those from one species or surface to another it missed by 0.23 eV, or 25% of the changes' mean size. That met our own marks. It had no case like this one, with such a species on this sort of substrate, so these values' errors may be larger. On the molecules by which we chose the PAW files, r²SCAN's shifts differed on average from those of all-electron PySCF, whose whole core relaxes, by 0.05 eV for C (1%; 10 molecules; 0.03 eV in the final-state part alone), 0.03 eV for F (3%; 8 molecules; 0.01 eV in the final-state part alone), 0.18 eV for Si (7%; 6 molecules; 0.11 eV in the final-state part alone) and 0.04 eV for Ge (1%; 5 molecules; 0.10 eV in the final-state part alone). In tests on a few insulators and semiconductors, a line moved by 0.03 eV on average and 0.16 at most with the holes twice as far apart, at the same coverage (21 holes, in PBEsol); by 0.03 eV on average and 0.10 at most with a thicker slab (9 holes, in PBEsol); by 0.01 eV on average and 0.08 at most with a finer k-mesh (15 holes, in PBEsol); by 0.03 eV on average and 0.13 at most with a cutoff of 600 eV and exact projectors (9 holes, in r²SCAN). Between our thin slabs of one compound, the distance of the substrate's own lines from each other varies by up to about 0.4 eV (0.7 in SrTiO₃). No shift of a surface species from a free molecule was checked against measurements, and such a one also has the error of the face's vacuum level. The lines are for this coverage, and include the field of the species in the other cells. In three PBEsol tests outside metals, a quarter of the coverage moved a line by 0.14 to 0.37 eV, or 14 to 27% of the species' change to the vacuum level. A line also depends on its structure: bonds 0.02 Å shorter moved one molecule's Hf 4f by 0.22 eV.", "substrate": {"about": "Its own lines are of a hole on one atom near the clean slab's middle, which is only 4 Å under its outermost atoms, moved by their initial-state shifts to the mean of that element's atoms there.", "binding_energy_eV": {"Si 2p3/2": {"r²SCAN": 103.95, "HSE06": 104.0, "PBEsol": 104.08}, "Ge 3d5/2": {"r²SCAN": 33.63, "HSE06": 33.68, "PBEsol": 33.69}}, "standard_deviation_of_those_atoms'_levels_in_r²SCAN_eV": {"Si": 0.18, "Ge": 0.12}, "electronic_permittivity_in_the_slab's_middle_in_r²SCAN": 12.4, "change_of_the_vacuum_level_from_the_clean_face's_in_r²SCAN_eV": 0.56}, "lines": [{"line": "C 1s", "atom": "C1", "which_is": "C in C4F6, bonded to 2 F and C, and to Si of the surface", "atoms_like_it_with_itself": 1, "bond_lengths_ang": {"F": [1.38, 1.38], "C": [1.48], "surface Si": [1.95]}, "height_over_the_clean_face's_outermost_heavy_atom_ang": 1.6, "binding_energy_eV": {"r²SCAN": 293.64, "HSE06": 293.81, "PBEsol": 293.53}, "shifts": [{"from": "free C4F6's C bonded to 2 F and C", "eV": {"r²SCAN": -2.46, "HSE06": -2.46, "PBEsol": -2.43}, "initial-state_part_in_r²SCAN_eV": -0.64, "final-state_part_in_r²SCAN_eV": -1.82}], "in_r²SCAN": {"bader_charge_without_and_with_the_hole_e": [0.64, -0.04], "species'_gain_of_bader_electrons_with_the_hole": 0.33, "correction_for_the_hole's_images_already_included_eV": 2.59}}, {"line": "F 1s", "atom": "F2", "which_is": "F in C4F6, bonded to C", "atoms_like_it_with_itself": 3, "bond_lengths_ang": {"C": [1.37]}, "height_over_the_clean_face's_outermost_heavy_atom_ang": 2.4, "binding_energy_eV": {"r²SCAN": 691.37, "HSE06": 691.33, "PBEsol": 691.38}, "shifts": [{"from": "free C4F6's F bonded to C (the mean of 4 such atoms, at 694.78 eV in r²SCAN)", "eV": {"r²SCAN": -3.41, "HSE06": -3.5, "PBEsol": -3.38}, "initial-state_part_in_r²SCAN_eV": -1.51, "final-state_part_in_r²SCAN_eV": -1.9}], "in_r²SCAN": {"bader_charge_without_and_with_the_hole_e": [-0.66, 0.06], "species'_gain_of_bader_electrons_with_the_hole": 0.3, "range_of_the_like_atoms'_initial-state_shifts_from_this_one_eV": [-0.11, 0.08], "correction_for_the_hole's_images_already_included_eV": 2.75}}, {"line": "F 1s", "atom": "F3", "which_is": "F in C4F6, bonded to C", "atoms_like_it_with_itself": 3, "bond_lengths_ang": {"C": [1.34]}, "height_over_the_clean_face's_outermost_heavy_atom_ang": 3.1, "binding_energy_eV": {"r²SCAN": 691.99, "HSE06": 691.97, "PBEsol": 692.0}, "shifts": [{"from": "free C4F6's F bonded to C (the weighted mean of 6 such atoms, at 694.07 eV in r²SCAN, which lie from 693.71 to 694.79)", "eV": {"r²SCAN": -2.07, "HSE06": -2.15, "PBEsol": -2.06}, "initial-state_part_in_r²SCAN_eV": -0.39, "final-state_part_in_r²SCAN_eV": -1.68}], "in_r²SCAN": {"bader_charge_without_and_with_the_hole_e": [-0.65, 0.06], "species'_gain_of_bader_electrons_with_the_hole": 0.26, "range_of_the_like_atoms'_initial-state_shifts_from_this_one_eV": [-0.01, 0.13], "correction_for_the_hole's_images_already_included_eV": 2.85}}, {"line": "C 1s", "atom": "C4", "which_is": "C in C4F6, bonded to 2 F and C, and to Ge of the surface", "atoms_like_it_with_itself": 1, "bond_lengths_ang": {"F": [1.37, 1.37], "C": [1.51], "surface Ge": [2.04]}, "height_over_the_clean_face's_outermost_heavy_atom_ang": 2.0, "binding_energy_eV": {"r²SCAN": 293.46, "HSE06": 293.62, "PBEsol": 293.41}, "shifts": [{"from": "free C4F6's C bonded to 2 F and C", "eV": {"r²SCAN": -2.63, "HSE06": -2.65, "PBEsol": -2.55}, "initial-state_part_in_r²SCAN_eV": -0.57, "final-state_part_in_r²SCAN_eV": -2.06}], "in_r²SCAN": {"bader_charge_without_and_with_the_hole_e": [0.96, 0.2], "species'_gain_of_bader_electrons_with_the_hole": 0.48, "correction_for_the_hole's_images_already_included_eV": 2.63}}, {"line": "C 1s", "atom": "C5", "which_is": "C in C4F6, bonded to 2 C and F", "atoms_like_it_with_itself": 2, "bond_lengths_ang": {"C": [1.34, 1.48], "F": [1.34]}, "height_over_the_clean_face's_outermost_heavy_atom_ang": 2.3, "doubt": "Its energy was slow to settle, probably as electrons drifted into a level that the hole pulls down. So every functional's value may include some or all of that transfer, and a measured line may be split, or lie higher. ", "binding_energy_eV": {"r²SCAN": 291.85, "HSE06": 291.97, "PBEsol": 291.82}, "shifts": [{"from": "free C4F6's C bonded to 2 C and F", "eV": {"r²SCAN": -2.31, "HSE06": -2.36, "PBEsol": -2.28}, "initial-state_part_in_r²SCAN_eV": -0.26, "final-state_part_in_r²SCAN_eV": -2.05}], "in_r²SCAN": {"bader_charge_without_and_with_the_hole_e": [0.56, -0.5], "species'_gain_of_bader_electrons_with_the_hole": 0.32, "range_of_the_like_atoms'_initial-state_shifts_from_this_one_eV": [0.0, 0.08], "correction_for_the_hole's_images_already_included_eV": 2.73}}, {"line": "Si 2p3/2", "atom": "Si6", "which_is": "surface Si bonded to H, Si and Ge, and to C of the species", "atoms_like_it_with_itself": 1, "bond_lengths_ang": {"H": [1.49], "Si": [2.35], "Ge": [2.4], "species C": [1.95]}, "height_over_the_clean_face's_outermost_heavy_atom_ang": 0.0, "binding_energy_eV": {"r²SCAN": 104.52, "HSE06": 104.59, "PBEsol": 104.54}, "shifts": [{"from": "the substrate's own line", "eV": {"r²SCAN": 0.57, "HSE06": 0.59, "PBEsol": 0.46}, "initial-state_part_in_r²SCAN_eV": 0.1, "final-state_part_in_r²SCAN_eV": 0.47}], "in_r²SCAN": {"bader_charge_without_and_with_the_hole_e": [1.27, 0.24], "correction_for_the_hole's_images_already_included_eV": 2.36}}, {"line": "Ge 3d5/2", "atom": "Ge7", "which_is": "surface Ge bonded to H and 2 Ge, and to C of the species", "atoms_like_it_with_itself": 1, "bond_lengths_ang": {"H": [1.54], "Ge": [2.42, 2.45], "species C": [2.04]}, "height_over_the_clean_face's_outermost_heavy_atom_ang": 0.1, "binding_energy_eV": {"r²SCAN": 34.09, "HSE06": 34.18, "PBEsol": 34.09}, "shifts": [{"from": "the substrate's own line", "eV": {"r²SCAN": 0.46, "HSE06": 0.49, "PBEsol": 0.4}, "initial-state_part_in_r²SCAN_eV": 0.18, "final-state_part_in_r²SCAN_eV": 0.28}], "in_r²SCAN": {"bader_charge_without_and_with_the_hole_e": [0.64, 0.43], "correction_for_the_hole's_images_already_included_eV": 2.36}}], "agreement_of_the_functionals": {"shifts_whose_sign_they_agree_on": 7, "shifts_whose_sign_they_disagree_on": 0, "their_mean_span": "0.09 eV, or 5% of the shifts' mean size"}, "clean_face's_top_atoms'_binding_energies_in_r²SCAN_eV": ["Ge bonded to H, 2 Ge and Si, 0.0 Å deep: 33.85", "Si bonded to H and 3 Ge, 0.0 Å deep: 104.17", "Ge bonded to H, 2 Si and Ge, 0.0 Å deep: 33.84", "Ge bonded to H and 3 Si, 0.0 Å deep: 33.86", "Si bonded to H, Si and 2 Ge, 0.1 Å deep: 104.14", "Si bonded to H, 2 Si and Ge, 0.1 Å deep: 104.13", "Ge bonded to Si and 3 Ge, 1.2 Å deep: 33.63", "Si bonded to Si and 3 Ge, 1.3 Å deep: 103.95"], "structure": {"about": "In Å, with z along the outward normal. The atoms with lines are numbered, and the rest of the species and the slab's nearest atoms follow.", "cell_ang": [[11.067, 0.0, 0.0], [0.0, 11.067, 0.0], [0.0, 0.0, 23.0]], "atoms": ["C1 0.00 0.00 0.00", "F2 1.89 -4.01 0.85", "F3 -0.38 -3.38 1.47", "C4 1.67 -2.71 0.45", "C5 -0.43 -1.24 0.68", "Si6 -1.00 0.53 -1.59", "Ge7 2.14 -2.76 -1.54", "F -0.06 1.04 0.90", "F 1.33 -0.14 -0.34", "F -1.69 -1.16 1.12", "C 0.26 -2.38 0.86", "F 2.57 -1.95 1.15", "H -2.02 1.48 -1.06", "H 3.25 -3.83 -1.44", "Si 0.55 1.69 -2.92", "Ge -2.21 -1.16 -2.78", "Ge 0.43 -3.89 -2.83", "Ge 3.26 -1.02 -2.85", "H -1.07 -5.27 -0.26", "H -3.59 -2.76 -0.15", "H 1.96 2.96 -0.20", "H 4.45 0.47 -0.19", "Ge 2.39 2.58 -1.63", "Si 4.11 0.84 -1.59", "H 4.85 -5.33 -0.29", "Si -1.42 -4.82 -1.63"]}, "run_times": ["the ground state of a slab in VASP, in PBEsol and then r²SCAN, with its answer to a field (90 atoms): 980 s on 16 vCPUs (AMD EPYC).", "the ground state of a slab in VASP, in PBEsol and then r²SCAN and then HSE06 (90 atoms): 1,466 s on 16 vCPUs (AMD EPYC).", "a core hole of a slab in VASP, in PBEsol and then r²SCAN, 7 runs (90 atoms): 337 to 696 s each on 16 vCPUs (AMD EPYC, Intel Xeon).", "a core hole of a slab in VASP, in PBEsol and then r²SCAN and then HSE06, 7 runs (90 atoms): 621 to 1,311 s each on 16 vCPUs (AMD EPYC, Intel Xeon)."]}